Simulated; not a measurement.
{"formula": "Ba3AlSn2O9", "space_group": "P-3m1", "property": "band gap", "method": {"name": "HSE06, without phonons or spin–orbit coupling", "program": "dft", "known_error": "In our tests HSE06 and r²SCAN disagreed on which magnets are half-metals, as on Co₂MnSi and Co₂FeSi, and we have no test of one spin's gap against measurement."}, "notes": ["HSE06 exaggerates a metal's splitting of the spins, and can make a half-metal of one that really has no such gap, or no moments.", "The calculation keeps the crystal's symmetry, so it could miss a gap that needs orbitals or charges to order, or atoms to pair.", "The remaining notes are on the crystal's structure and ground state.", "r²SCAN can give a metal moments that are too large, or that the real one lacks, and can choose the wrong order."], "caution": "The crystal's structure or ground state is in some doubt; see the notes after the results.", "structure": {"cell": {"a": 5.741, "c": 7.044}, "sites": [["Ba", "1a", 0, 0, 0], ["Ba", "2d", "1/3", "2/3", 0.3355], ["Al", "1b", 0, 0, 0.5], ["Sn", "2d", "1/3", "2/3", 0.8252], ["O", "3e", 0.5, 0, 0], ["O", "6i", 0.1608, 0.8392, 0.6593]], "relaxed_in": "r²SCAN", "starting_structure": "a calculated one from the Alexandria database"}, "values": {"band_gap_eV": 0.0, "gap_of_one_spin_eV": 3.77, "sizes_of_the_largest_moments_within_atomic_spheres_μB": {"O": 0.15}}, "ground_state": {"method": "r²SCAN", "program": "dft", "energy_above_hull_meV_per_atom": 85, "band_gap_eV": 0.0, "band_gap_with_spin_orbit_eV": 0.0, "magnetic_order": "ferromagnetic", "kind_of_order_is_decided_in_this_method": false}, "notes_on_the_results": {"notes": ["It is a half-metal in HSE06: the majority spin has a gap of 3.77 eV, with the Fermi level about 0.4 eV above the gap's lower edge.", "In r²SCAN it is a half-metal too.", "The remaining notes are on the crystal's structure and ground state.", "The magnetic order is undecided, since a rougher run with opposed spins, which are slight within the atomic spheres, ended near or below parallel spins and wasn't followed up.", "The ground state's Fermi level lies about 0.3 eV below a gap of about 2.4 eV, with 1 hole between them for every 15 atoms. The crystal's carriers and moments are those of holes in its anions' p bands. A functional without exact exchange spreads such holes too far, and so can a hybrid on the same symmetric structure. A real crystal would probably trap them, on single anions or in bonds between two, and not be a magnetic metal."]}, "run_times": {"this_property": ["HSE06 single point with band energies (15 atoms, 100 k-points, bands at 7 k-points, spin-polarised): 1.8 min on 16 vCPUs (AMD EPYC)."]}}